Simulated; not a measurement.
{"formula": "CaCo2F6", "space_group": "P-31m", "property": "phonon spectrum", "method": {"name": "harmonic phonons by finite displacements in r²SCAN+U", "program": "The DFT code for the forces and phonopy 4.13 for the interpolation, with our own scripts for the force constants and sums", "known_error": "In our tests of r²SCAN on magnetic insulators, mostly with a U, the highest optical frequency at Γ, without any longitudinal shift, was typically 1% from the measured one and at worst 35% (17 crystals), and the entropy, which lacks the spins' part, up to 22% too low (4)."}, "notes": ["The force constants are from frozen waves at 8 distinct wavevectors, on a superlattice that is at least 14 Å across.", "The LO–TO splitting is from Born charges and ε∞ found by perturbation theory with PBEsol+U, on the crystal as relaxed in PBEsol+U, with a U of 3.32 eV on Co, so the longitudinal modes and the highest frequency are less sure than the rest.", "The optical frequencies at Γ are without the shift of the longitudinal modes.", "The sums over the modes are given whether or not the crystal survives to each temperature, and leave out anharmonicity, thermal expansion and the spins' part.", "An instability between the calculated wavevectors could be missed, as could a weak one to a uniform strain.", "The Debye temperature is that of a Debye spectrum with the same mean frequency, and can lie far from the usual one, which rests on the sound waves.", "The dispersion's lines are in the reciprocal axes of the conventional cell, and run from Γ up to the wave that doubles the primitive cell. A point with * is interpolated, which is least sure for the lowest branches, and can make a real mode imaginary. At ζ = 0 the longitudinal modes have their shift for that direction.", "The remaining notes are on the crystal's structure and ground state.", "In our tests on five chlorides and bromides, the gap in r²SCAN with a U was up to 1.5 eV too narrow. We have tested no fluoride, whose gap may be several eV too narrow.", "r²SCAN+U can choose the wrong magnetic order, or give one to a crystal that really has none."], "caution": "The crystal's structure or ground state is in some doubt; see the notes after the results.", "values": {"has_imaginary_modes": false, "highest_frequency_cm-1": 504, "optical_frequencies_at_gamma_cm-1": [114, 119, 147, 147, 188, 188, 227, 227, 245, 250, 250, 277, 280, 280, 324, 324, 336, 362, 368, 368, 408, 408, 408, 463], "highest_longitudinal_frequency_at_gamma_cm-1": 504, "frequencies_at_zone_boundary_cm-1": {"L": [54, 76, 99, 117, 137, 141, 149, 150, 182, 202, 205, 227, 249, 272, 280, 290, 300, 333, 341, 349, 378, 380, 382, 400, 442, 443, 446], "M": [70, 82, 114, 119, 137, 145, 148, 173, 186, 189, 204, 225, 235, 254, 272, 283, 296, 317, 350, 351, 363, 371, 394, 411, 435, 473, 474], "A": [94, 94, 107, 113, 113, 130, 174, 174, 213, 213, 218, 225, 242, 253, 253, 290, 290, 313, 313, 341, 371, 371, 401, 413, 413, 471, 489]}, "dispersion_cm-1": {"(ζ, 0, 0)": {"ζ = 0": [0, 0, 0, 114, 119, 147, 147, 188, 203, 227, 234, 245, 250, 250, 277, 280, 280, 324, 326, 336, 362, 368, 408, 408, 408, 463, 504], "ζ = 1/4*": [45, 58, 102, 105, 129, 150, 151, 175, 181, 197, 213, 235, 254, 270, 275, 281, 288, 312, 336, 348, 363, 369, 401, 410, 422, 461, 496], "ζ = 1/2": [70, 82, 114, 119, 137, 145, 148, 173, 186, 189, 204, 225, 235, 254, 272, 283, 296, 317, 350, 351, 363, 371, 394, 411, 435, 473, 474]}, "(ζ, ζ, 0)": {"ζ = 0": [0, 0, 0, 114, 119, 147, 147, 188, 203, 227, 234, 245, 250, 250, 277, 280, 280, 324, 326, 336, 362, 368, 408, 408, 408, 463, 504], "ζ = 1/3*": [83, 83, 102, 115, 115, 129, 178, 178, 197, 200, 200, 226, 252, 254, 259, 259, 305, 305, 352, 356, 356, 377, 402, 402, 459, 459, 468], "ζ = 1/2": [70, 82, 114, 119, 137, 145, 148, 173, 186, 189, 204, 225, 235, 254, 272, 283, 296, 317, 350, 351, 363, 371, 394, 411, 435, 473, 474]}, "(0, 0, ζ)": {"ζ = 0": [0, 0, 0, 114, 147, 147, 155, 188, 188, 227, 227, 245, 250, 250, 278, 280, 280, 324, 324, 336, 368, 368, 408, 408, 408, 463, 495], "ζ = 1/4*": [58, 58, 75, 122, 131, 131, 181, 193, 193, 209, 209, 232, 256, 256, 270, 281, 281, 319, 319, 338, 370, 370, 405, 411, 411, 466, 492], "ζ = 1/2": [94, 94, 107, 113, 113, 130, 174, 174, 213, 213, 218, 225, 242, 253, 253, 290, 290, 313, 313, 341, 371, 371, 401, 413, 413, 471, 489]}}, "density_of_states": {"bin_width_cm-1": 40, "percent_of_modes": [0, 5, 9, 11, 10, 10, 11, 10, 9, 10, 8, 6, 1]}, "mean_frequency_cm-1": 261, "mean_frequency_by_element_cm-1": {"Ca": 227, "Co": 219, "F": 280}, "debye_temperature_of_the_mean_frequency_K": 501, "widest_gap_cm-1": 0, "zero_point_energy_meV_per_atom": 48.5, "vibrational_free_energy_meV_per_atom": {"50 K": 48, "100 K": 46, "200 K": 34, "298 K": 14, "600 K": -90, "1000 K": -285}, "vibrational_entropy_J_per_K_mol_atoms": {"50 K": 1.7, "100 K": 6.3, "200 K": 16.3, "298 K": 24.3, "600 K": 40.4, "1000 K": 52.8}, "isochoric_heat_capacity_J_per_K_mol_atoms": {"50 K": 3.7, "100 K": 10.3, "200 K": 18.4, "298 K": 21.5, "600 K": 24.0, "1000 K": 24.6}, "isochoric_specific_heat_at_298_K_J_per_g_K": 0.712, "mean_on_site_force_constant_N_per_m": {"Ca": 141, "Co": 217, "F": 104}, "rms_displacement_along_one_axis_at_298_K_Å": {"Ca": 0.09, "Co": 0.091, "F": 0.115}, "rms_displacement_along_one_axis_at_0_K_Å": {"Ca": 0.048, "Co": 0.043, "F": 0.065}, "rms_displacement_by_axis_at_298_K_Å": {"Ca": {"c": 0.084, "perpendicular to c": 0.092}, "Co": {"c": 0.105, "perpendicular to c": 0.082}, "F": {"c": 0.123, "perpendicular to c": 0.11}}}, "structure": {"cell": {"a": 5.313, "c": 4.817}, "sites": [["Ca", "1a", 0, 0, 0], ["Co", "2d", "1/3", "2/3", 0.5], ["F", "6k", 0.3475, 0, 0.2757]], "relaxed_in": "r²SCAN+U (U = 2.3 eV on Co)", "starting_structure": "a calculated one from the Alexandria database"}, "ground_state": {"method": "r²SCAN+U", "program": "dft", "energy_above_hull_meV_per_atom": 26, "magnetic_order": "ferromagnetic", "kind_of_order_is_decided_in_this_method": false}, "notes_on_the_results": {"notes": ["The zone's boundary is listed only where a wave doubles the cell. The softest mode there has 48% of its kinetic energy on Co, 26% on Ca and 25% on F. Ca moves furthest.", "The spectrum has no gap wider than 6 cm⁻¹.", "The forces are those of its calculated ferromagnetic order at 0 K.", "The remaining notes are on the crystal's structure and ground state.", "The magnetic order is undecided, since the lowest states are too close to rank with confidence.", "The gap depends on the order: in r²SCAN+U and on the same k-points, another state, with opposed spins and no net moment, has a gap that is 0.05 eV wider."]}, "run_times": {"this_property": ["r²SCAN+U single point, 9 runs (9 atoms, 96 k-points, spin-polarised): 10 to 32 s each on 4 vCPUs (AMD EPYC), summing to 3.9 min.", "r²SCAN+U single point, 47 runs (spin-polarised): from 16 s (18 atoms, 48 k-points) to 79 s (54 atoms, 16 k-points) on 16 vCPUs (AMD EPYC), summing to 31 min.", "PBEsol+U single point, 5 runs (9 atoms, spin-polarised): from 6 s (4×4×4 k-mesh, light settings) to 13 s (392 k-points) on 4 vCPUs (AMD EPYC), summing to 41 s.", "PBEsol+U search for the lowest filling of the orbitals, 2 runs (9 atoms, 3×3×3 k-mesh, spin-polarised, light settings): 4 to 10 s each on 4 vCPUs (AMD EPYC).", "PBEsol+U relaxation (9 atoms, 96 k-points, spin-polarised, 5 steps): 13 s on 4 vCPUs (AMD EPYC).", "PBEsol+U single point with band energies, 2 runs (9 atoms, 392 k-points, spin-polarised): 12 s (bands at 3 k-points) and 20 s (bands at 82 k-points) on 4 vCPUs (AMD EPYC).", "PBEsol+U DFPT permittivity and Born charges with their ground state (9 atoms, 96 k-points, spin-polarised): 38 s on 16 vCPUs (AMD EPYC).", "phonopy, phonon spectrum and thermal properties from given force constants (9 atoms): 2 s on 4 vCPUs (AMD EPYC).", "phonopy, phonon density of states from given force constants (9 atoms): 2 s on 4 vCPUs (AMD EPYC).", "phonopy, phonon dispersion from given force constants (9 atoms): 1 s on 4 vCPUs (AMD EPYC).", "Together these used 8.8 vCPU-hours."]}}